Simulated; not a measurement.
{"formula": "GdMg3", "space_group": "Fm-3m", "property": "plasma frequency and Fermi velocity", "method": {"name": "r²SCAN", "program": "The DFT code and BoltzTraP2 26.3.1", "known_error": "In our tests on 28 metals, its plasma frequencies missed the measured ones by 13% in the median and were mostly too high, most of all in the magnets Fe and FeSn, at 1.7 and 2.6 times the measured."}, "notes": ["BoltzTraP2 interpolated the bands from 132 irreducible k-points. The sums over the Fermi surface are at 300 K, without spin–orbit coupling, averaged over magnetic domains. The plasma frequency is Drude's, unscreened. All electrons are taken to have one mean free path λ, which isn't calculated. Correlations that make electrons heavier are left out.", "These are the figures of the magnetic order that is given, and can change much with that order.", "The remaining notes are on the crystal's structure and ground state.", "A real form can lie above another if it is made at high pressure or temperature. DFT can also misrank two forms, as r²SCAN puts rutile above anatase, and hcp Co above bcc.", "r²SCAN can choose the wrong magnetic order in a metal."], "caution": "The crystal's structure or ground state is in some doubt; see the notes after the results.", "structure": {"cell": {"a": 7.333}, "sites": [["Gd", "4a", 0, 0, 0], ["Mg", "4b", 0.5, 0.5, 0.5], ["Mg", "8c", 0.25, 0.25, 0.25]], "relaxed_in": "r²SCAN", "starting_structure": "a measured one from the Crystallography Open Database"}, "values": {"plasma_frequency_eV": 2.94, "rms_fermi_velocity_1e5_m_per_s": 4.79, "resistivity_times_mean_free_path_1e-16_ohm_m2": 28.5}, "ground_state": {"method": "r²SCAN", "program": "dft", "energy_above_hull_meV_per_atom": 17, "magnetic_order": "antiferromagnetic"}, "notes_on_the_results": {"notes": ["On their own k-mesh, these sums have 0.36 states per eV and atom at the Fermi level.", "The remaining notes are on the crystal's structure and ground state.", "The crystal lies 17 meV per atom above another structure of this formula, one built by analogy with a form of TmMg₃, in space group Pm-3m.", "In its magnetic order, a distortion strains the crystal by up to 0.3%, which is averaged out in the structure that is given."]}, "run_times": {"this_property": ["r²SCAN single point with band energies, 3 runs (8 atoms, 500 k-points, spin-polarised): from 10 s (bands at 48 k-points) to 33 s (bands at 320 k-points) on 16 vCPUs (AMD EPYC), summing to 64 s.", "BoltzTraP2, band interpolation and Boltzmann transport, 2 runs (8 atoms): 4 s (8 bands, 48 irreducible k-points) and 4 s (10 bands, 132 irreducible k-points) on 4 vCPUs (AMD EPYC).", "Together these used 18 vCPU-minutes."]}}